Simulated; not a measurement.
{"formula": "Sr6As2PCl3", "space_group": "C2/m", "property": "Bader charges", "method": {"name": "r²SCAN+rVV10, with Bader's analysis of the density", "program": "our DFT code", "known_error": "In our tests on over 100 crystals, our DFT code's and VASP's mean charges of an element differed by 0.01 e in the median, and by about 0.3 e at most, in perchlorates, where our DFT code's match a calculation with all the electrons."}, "notes": ["A Bader charge is not an oxidation state: in a salt it's usually smaller, and in an alloy it also counts how the atoms share the space.", "Our own script averages the atoms' charges, and gives any maximum of the density on a bond between two like atoms of a non-metal or metalloid to those atoms.", "The remaining notes are on the crystal's structure and ground state.", "The gap in r²SCAN+rVV10 is typically 20 to 30% too narrow, by our tests."], "structure": {"cell": {"a": 7.735, "b": 13.397, "c": 7.466, "beta": 110.2}, "sites": [["Sr", "4i", 0.2541, 0, 0.7761], ["Sr", "8j", 0.2393, 0.1643, 0.2248], ["As", "4g", 0, 0.3332, 0], ["P", "2a", 0, 0, 0], ["Cl", "2d", 0, 0.5, 0.5], ["Cl", "4h", 0, 0.1654, 0.5]], "relaxed_in": "r²SCAN+rVV10", "starting_structure": "a calculated one from the Alexandria database"}, "values": {"mean_charges_e": {"Sr": 1.46, "As": -2.0, "P": -2.03, "Cl": -0.91}, "mean_basin_volumes_Å3": {"Sr": 20.6, "As": 44.6, "P": 42.0, "Cl": 36.1}}, "ground_state": {"method": "r²SCAN+rVV10", "program": "our DFT code", "energy_above_hull_meV_per_atom": 20, "magnetic_order": "none"}, "run_times": {"this_property": ["Our DFT code, r²SCAN+rVV10 single point with Bader charges (12 atoms, 5×5×5 k-mesh): 12 s on 16 vCPUs (Intel Xeon)."]}}